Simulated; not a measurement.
{"formula": "KPdF4", "space_group": "Cmcm", "property": "magnetic ground state among collinear orders", "method": {"name": "r²SCAN", "program": "dft", "known_error": "On insulators without a U in our tests, it told rightly whether a magnet has a net moment or is an antiferromagnet in 124 of 135, missed measured ordered moments by 0.4 μB on average, and gave an order to 9 of 22 that really have none. Its competing phases and elements may have used any of our builds. Put on one zero, their energies agreed within 0.13 meV per atom in nine of ten, but about one magnetic run in fifty ended in another state."}, "notes": ["The moments are spins alone, and a site's is that within a sphere whose radius is about 0.4 of its atom's shortest bond."], "caution": "Some of these results are doubtful; see the notes after them.", "structure": {"cell": {"a": 4.176, "b": 11.697, "c": 7.846}, "sites": [["K", "4c", 0, 0.2841, 0.25], ["Pd", "4a", 0, 0, 0], ["F", "4b", 0, 0.5, 0], ["F", "4c", 0, 0.0488, 0.25], ["F", "8f", 0, 0.1604, 0.5541]], "relaxed_in": "r²SCAN", "starting_structure": "a calculated one from the Open Quantum Materials Database"}, "values": {"magnetic_order": "antiferromagnetic", "kind_of_order_is_decided_in_this_method": true, "net_moment_μB_per_formula_unit": 0.0, "site_moments_μB": {"Pd": [0.41, -0.41]}, "list_of_orders": [{"order": "the ground state's order (spins opposed in all of the Pd–Pd pairs at 3.96 Å, all at 4.13 Å and half at 6.22 Å)", "energy_meV_per_magnetic_atom": -26}, {"order": "spins opposed in none of the Pd–Pd pairs at 3.96 Å, none at 4.13 Å and all at 6.22 Å (0.2 μB on Pd)", "energy_meV_per_magnetic_atom": -8.4}, {"order": "parallel spins (0.2 μB on Pd)", "energy_meV_per_magnetic_atom": -8.4}, {"order": "spins opposed in half of the Pd–Pd pairs at 3.96 Å, all at 4.13 Å and half at 6.22 Å", "energy_meV_per_magnetic_atom": -5.4}, {"order": "no moments", "energy_meV_per_magnetic_atom": 0}]}, "ground_state": {"method": "r²SCAN", "program": "dft", "energy_above_hull_meV_per_atom": 23}, "notes_on_the_results": {"notes": ["By their coarse meshes of k-points, the list's energies can be several meV off.", "Spins are opposed in all of the Pd–Pd pairs at 3.92 Å and in all at 4.18 Å. The spins form alternating (112) layers, 2.8 Å apart. The pairs that F bridges at over 140° are Pd–F–Pd at 3.92 Å (148°) and 4.18 Å (180°), all opposed.", "This is the lowest state found from 12 collinear starts. The list's distances and energies, per Pd, are from rougher runs with fewer k-points, on the structure relaxed from parallel spins. With the full k-points, and relaxed only where that promised a gain, this state lies 23 meV per Pd below the state without moments. The list leaves out further states, from −4.1 up.", "Without a U, the gap in r²SCAN of a compound with moments on an open d shell can be several times too narrow."]}}